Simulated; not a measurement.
{"formula": "K6TeO6", "space_group": "R-3", "property": "effective masses", "method": {"name": "r²SCAN without spin–orbit coupling or phonons, as the bare bands' conductivity masses, averaged over each edge's carriers at 300 K", "program": "The DFT code and BoltzTraP2 26.3.1", "known_error": "We have no test on bands as narrow as its holes', whose masses depend strongly on the functional, and whose real carriers often hop as small polarons, while in our tests the electrons' masses of 12 semiconductors were 8% off HSE06's."}, "notes": ["A carrier's mass is the harmonic mean over directions.", "The distance to the next band is the least at one k-point, among the states within 0.1 eV of the edge.", "Coordinates of k are in the reciprocal axes of the conventional cell.", "The remaining notes are on the crystal's structure and ground state.", "The gap in r²SCAN is typically 20 to 30% too narrow, by our tests."], "structure": {"cell": {"a": 10.014, "c": 7.971}, "sites": [["K", "18f", 0.0476, 0.2601, 0.6613], ["Te", "3a", 0, 0, 0], ["O", "18f", 0.0342, 0.1756, 0.1435]], "relaxed_in": "r²SCAN", "starting_structure": "a calculated one, made by putting other elements into a structure from the Materials Project or the Crystallography Open Database and relaxing it with the learned potential PET-OMat"}, "values": {"electron_mass_mₑ": 0.49, "electron_masses_by_direction_mₑ": {"in the ab plane": 0.5, "along c": 0.48}, "electron_density_of_states_mass_mₑ": 0.48, "effective_density_of_conduction_states_at_300_K_per_cm3": 8.5e+18, "conduction_bottom_at": "Γ", "distance_to_the_next_conduction_band_eV": 2.13, "hole_mass_mₑ": 14, "hole_masses_by_direction_mₑ": {"in the ab plane": 12, "along c": 24}, "hole_density_of_states_mass_mₑ": 19, "effective_density_of_valence_states_at_300_K_per_cm3": 2e+21, "valence_top_at": "zone-boundary point k = (0, 1, 0.5)", "distance_to_the_next_valence_band_eV": 0.0}, "ground_state": {"method": "r²SCAN", "program": "dft", "energy_above_hull_meV_per_atom": 7, "magnetic_order": "none"}, "notes_on_the_results": {"notes": ["The remaining notes are on the crystal's structure and ground state.", "The crystal lies 7 meV per atom above another structure of this formula, one built by analogy with a form of K₄Na₂TeO₆, in space group P2_1/c."]}, "run_times": {"this_property": ["r²SCAN single point with band energies, 2 runs (13 atoms, 54 k-points): 8 s (bands at 3 k-points) and 20 s (bands at 40 k-points) on 4 vCPUs (Intel Xeon).", "r²SCAN single point with band energies, 4 runs (13 atoms, 54 k-points): from 8 s to 14 s (both of those: bands at 320 k-points) on 16 vCPUs, summing to 41 s.", "BoltzTraP2, band interpolation and Boltzmann transport (13 atoms, 4 bands, 414 irreducible k-points): 19 s on 4 vCPUs (AMD EPYC).", "Together these used 14 vCPU-minutes."]}}